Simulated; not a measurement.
{"title": "HF breaking the Si–O back bond of (*O)₃Si(OCH₃), with H₂O as the proton's relay, on α-cristobalite SiO₂(101) with 4.9 OCH₃ per nm²", "sort": "cleavage of a back bond", "process": "chemical etching, by neutral molecules or atoms in a vacuum, with no ions, light or solvent", "equation": "(*O)₃Si(OCH₃) + HF(g) + H₂O(g) → (*O)₂SiF(OCH₃) + *OH + H₂O(g)", "notation": "A star marks an atom that is bound to the rest of the solid, a dot a dangling bond, and (g) one molecule or atom in the gas.", "surface": "α-cristobalite SiO₂(101) with 4.9 OCH₃ per nm².", "molecules": ["HF, hydrogen fluoride", "H₂O, water"], "series": [{"series": "A molecule breaks one of a surface atom's bonds (the etchant: HF; the surface: α-cristobalite SiO₂(101) with 4.9 OCH₃ per nm²; the site: 1; the bond: to *O (a back bond); the atom's end groups: (OCH₃); the atom's bonds to the solid: 3)", "what_changes": "the proton's relay", "here": "H₂O"}, {"series": "A molecule breaks one of a surface atom's bonds (the etchant: HF; the proton's relay: H₂O; the atom's end groups: (OCH₃); the atom's bonds to the solid: 3; the kind of bond: one to the solid)", "what_changes": "the surface and its site", "here": "α-cristobalite SiO₂(101) with 4.9 OCH₃ per nm²; site 1; (*O)₃Si(OCH₃); bond to *O (a back bond)"}], "method": {"slab": "The slab was cut from the bulk crystal, with two sheets of tetrahedra. Its lowest layers are held at the bulk's places, and their cut bonds are capped with H. Its top was annealed with the learned potential PET-MAD-S 1.6, and r²SCAN+rVV10 then chose among several forms. For this record DFT relaxed all but the 40 held atoms of the slab's 136 (Si₃₂C₈H₃₂O₆₄), in a periodic cell of 12.86 by 12.86 Å at 99° (1.63 nm²) that is 25 Å high. The cell's sides and the held atoms' places were set beforehand, with our DFT code, another plane-wave PAW code.", "dft": "Plane-wave PAW DFT in VASP 6.6.1, with a cutoff of 500 eV, the Γ point alone, Gaussian smearing of 0.01 eV and a dipole correction. Each gas is one molecule in a box, at the same cutoff. The PAW datasets are VASP's C_GW_new, F_GW_new, H_GW, O_GW_new and Si, whose projectors are applied in real space on slabs. Structures were converged on r²SCAN+rVV10's own forces, to 0.03 eV/Å unless a doubt says otherwise, by our optimiser, in which a learned potential only chooses the next point. Each energy is then a single point from a fresh start, with its total moment held at a whole number. Where a closed shell on a slab had orbitals that polarise easily, or a narrow gap, a start with opposed moments was tried too, and a triplet if that won, if the gap was narrow or, in r²SCAN+rVV10, if one atom had filled and empty levels close together. A molecule with a small gap was tried at other total moments. Other methods began from r²SCAN+rVV10's moments, and on a slab kept an open shell's total. The lowest state is given, and that search can miss a lower one. The values in HSE06-D3(BJ), rev-vdW-DF2 and RPBE are such single points on r²SCAN+rVV10's structures, and not those methods' own minima or saddles. RPBE has no dispersion term, so can put a state that dispersion binds, as it does a large adsorbed molecule, far too high. Short launches in RPBE start each run, seed its spins, and print the charges of r²SCAN+rVV10's orbitals, which they then hold still. Their energies and forces, of which VASP can warn, aren't used. HSE06's exact exchange is on VASP's coarser grid (PRECFOCK = Fast), which by an estimate puts about 1% of such cases off by 0.02 to 0.05 eV, or over 10% of a small value.", "search": "Paths were searched with the potential PET-MAD (PET-MAD-S 1.6, learned from r²SCAN without spin), with D3(BJ) added. From 3 choices of reacting atoms it relaxed 179 poses with the bonds half made, tried to climb from 26 of them to saddles, and drove the bonds from 16 other starts, and found 42 paths, repeats included. 6 of the lowest paths were then tried in DFT. The record gives one that runs downhill from the gas if there is one, and otherwise the lowest, preferring those without side reactions. Each saddle has a negative curvature in DFT, and was followed down on both sides. A lower path, or another reaction altogether, may exist. Any barrier between the gas and the path's start wasn't searched for in DFT. Beside those counts, a second search from 40 new starts, with another learned potential, offered DFT two further paths. The path that is given came from it. Adsorbed forms were then sought again, by 236 relaxations on PET-MAD, this time also keeping those in which a proton passes to a base. DFT relaxed none of the new forms.", "clusters": "A value “on a cluster” is the slab's in HSE06-D3(BJ), plus the named method's less HSE06-D3(BJ)'s on H9FO5Si2, which is cut from each structure around the reacting atoms, with H on its 6 cut bonds. A gas is its own cluster. Those runs are PySCF's, all-electron and scalar-relativistic (X2C), with density fitting and no counterpoise correction. The functionals are in x2c-TZVPPall with added diffuse functions, and the VV10 and rVV10 terms are evaluated on densities that were converged without them. CCSD(T) is on restricted Hartree–Fock orbitals in x2c-TZVPPall, with a frozen core, and without the empty natural orbitals that MP2 and HSE06 hardly fill. MP2 adds those orbitals and the step to x2c-QZVPPall with diffuse functions, without extrapolating. Whatever the cluster leaves out, such as most of a molecule's binding by dispersion, stays the hybrid's. As a test of the cut, the change from r²SCAN+rVV10 to HSE06-D3(BJ) in the barrier differs by 0.03 eV between cluster and slab, or 2% of that value. In six steps of deposition, ωB97M-V's values on a cluster lay a mean 0.07 eV (6%) from its values on the whole slab in our DFT code, mostly binding more, and 0.19 eV (25%) for one adsorption.", "zero_point_terms": "They are harmonic, from the vibrations of 11 atoms at and around the reacting bonds, with all the others held. DFT's are from central differences of 0.03 Å, which soften the turning of an X–H, so that a free H₂'s or HF's reads up to about 200i cm⁻¹. "}, "known_errors": ["Where 17 saddles from the same search were set against experiments, mostly for small molecules on silicon and metals, r²SCAN+rVV10's energy from the gas was off by 0.38 eV on average (70% of their mean size), and too low in 16. Against seven measured activation energies of eliminations from silanes, halodisilanes and germanes in the gas, r²SCAN+rVV10 with zero-point terms was off by 0.18 eV on average (8%), and missed our mark on the changes between like reactions (0.28 eV off, or about 100% of their mean size). On those molecules ωB97M-V (7%) and CCSD(T) (5%) met our marks. The highest step of one atom's removal didn't predict the measured activation energies of eight whole etches of Si and SiO₂, and missed our mark. Three of those, all by halogens or their atoms, had a stage for which no path to a stable product was found, and the other five were off by 0.8 eV on average (about 80%). These checks, and any counts of repeated searches, are from calculations in our DFT code, another code. The quickest 26 of 28 steps that were searched afresh in both codes had the same sort of outcome, though in one a search found only a part of the path. Their r²SCAN+rVV10 barriers and other energies differed by a mean 0.018 eV (under 2%), and by at most 0.05 eV but for two reaction energies (0.13 and 0.28 eV), whose searches probably found different products. The other 2 weren't compared.", "In a random 44 steps with a whole barrier, a harder search from another seed moved that by a mean 0.04 eV (3%), and lowered no highest saddle by over 0.05 eV, but in two it found only a barrier 0.3 or 0.5 eV (5 or 48%) higher. Of eight with a partial or stray path, it lowered one by 1.05 eV (75% of those barriers' mean). Of 11 with no barrier, it gave a saddle in one. ", "Energies are electronic ones, extrapolated to no smearing, with no zero-point, thermal or entropy terms and no spin–orbit coupling. They hold for this slab and coverage, and the slab's size wasn't varied for this case.", "A lower adsorbed form may still lie nearby. "], "reacting_bonds": {"mechanism_searched": "The reacting Si atom gains F, and the O atom from which it parts gains H. The proton goes by way of H₂O, which takes it and gives up one of its own.", "site_and_mechanism": "by a relay", "bonds_to_form": ["Si81–F137", "O139–H138", "O85–H140"], "bonds_to_break": ["F137–H138", "O139–H140", "Si81–O85"]}, "outcome": "One saddle was found on the path. The step's largest rise is from the adsorbed complex to the products apart.", "values": [{"quantity": "barrier", "definition": "The energy of the saddle less that of the adsorbed complex. The path itself starts 0.20 eV above the latter, and no barrier between those two was calculated.", "eV": {"r²SCAN+rVV10": 1.3, "CCSD(T) on a cluster": 1.59, "HSE06-D3(BJ)": 1.53, "rev-vdW-DF2": 1.3, "RPBE": 1.75, "ωB97M-V on a cluster": 1.48}, "agreement": "The slab's 3 methods with dispersion span 0.23 eV, or 18% of r²SCAN+rVV10's value.", "zero_point_term_to_add_eV": {"r²SCAN+rVV10": -0.04}}, {"quantity": "saddle's energy from the gas", "definition": "The energy of the saddle less that of the reactants apart. It's negative where the saddle lies below the gas's level.", "eV": {"r²SCAN+rVV10": 0.09, "CCSD(T) on a cluster": 0.59, "HSE06-D3(BJ)": 0.42, "rev-vdW-DF2": 0.18, "RPBE": 1.22, "ωB97M-V on a cluster": 0.43}, "agreement": "The slab's 3 methods with dispersion agree on the sign, and span 0.33 eV. RPBE, without dispersion, has the same sign as r²SCAN+rVV10.", "zero_point_term_to_add_eV": {"r²SCAN+rVV10": 0.15}}, {"quantity": "reverse barrier", "definition": "The energy of the saddle less that of the path's end.", "eV": {"r²SCAN+rVV10": 0.4, "CCSD(T) on a cluster": 0.57, "HSE06-D3(BJ)": 0.44, "rev-vdW-DF2": 0.22, "RPBE": 0.14, "ωB97M-V on a cluster": 0.5}, "agreement": "The slab's 3 methods with dispersion span 0.22 eV, or 55% of r²SCAN+rVV10's value.", "zero_point_term_to_add_eV": {"r²SCAN+rVV10": -0.05}}, {"quantity": "largest rise", "definition": "Each method's own largest rise from one state to a later one, between the reactants and the products, among the states that it calculated. In r²SCAN+rVV10 it's from the adsorbed complex to the products apart. In r²SCAN+rVV10 its surface after the step lies 0.75 eV above the lowest product found, so a better way to the gas may need up to that much less.", "eV": {"r²SCAN+rVV10": 1.49, "CCSD(T) on a cluster": 1.59, "HSE06-D3(BJ)": 1.61, "rev-vdW-DF2": 1.61, "RPBE": 1.76, "ωB97M-V on a cluster": 1.52}, "agreement": "The slab's 3 methods with dispersion span 0.12 eV, or 8% of r²SCAN+rVV10's value.", "zero_point_term_to_add_eV": {"r²SCAN+rVV10": -0.1}}, {"quantity": "adsorption energy", "definition": "The energy of the adsorbed complex less that of the reactants apart. It's negative where the gas binds, before it reacts. Only places near the reacting sites were searched.", "eV": {"r²SCAN+rVV10": -1.21, "CCSD(T) on a cluster": -1.01, "HSE06-D3(BJ)": -1.11, "rev-vdW-DF2": -1.12, "RPBE": -0.53, "ωB97M-V on a cluster": -1.05}, "agreement": "The slab's 3 methods with dispersion agree on the sign, and span 0.10 eV, or 8% of r²SCAN+rVV10's value. RPBE, without dispersion, has the same sign as r²SCAN+rVV10.", "zero_point_term_to_add_eV": {"r²SCAN+rVV10": 0.2}}, {"quantity": "reaction energy", "definition": "The energy of the products apart less that of the reactants apart. It's negative where the step releases energy. The surface after was relaxed from this path's end, and may not be in its lowest form.", "eV": {"r²SCAN+rVV10": 0.28, "CCSD(T) on a cluster": 0.51, "HSE06-D3(BJ)": 0.51, "rev-vdW-DF2": 0.48, "RPBE": 1.23, "ωB97M-V on a cluster": 0.47}, "agreement": "The slab's 3 methods with dispersion agree on the sign, and span 0.23 eV, or 82% of r²SCAN+rVV10's value. RPBE, without dispersion, has the same sign as r²SCAN+rVV10.", "zero_point_term_to_add_eV": {"r²SCAN+rVV10": 0.1}}, {"quantity": "reaction energy to the lowest product found", "definition": "The same equation's energy, to the lowest product found, which another step's search on this surface had reached, and DFT relaxed again here. No path to that product was calculated. This case's series take this value. Its route or site: by a relay. In it O57 is bonded to H140 and Si53; Si81 is bonded to F137, O117, O78 and O85; F137 is bonded to Si81; H140 is bonded to O57.", "eV": {"r²SCAN+rVV10": -0.48, "HSE06-D3(BJ)": -0.26, "rev-vdW-DF2": -0.34, "RPBE": 0.2}, "agreement": "The slab's 3 methods with dispersion agree on the sign, and span 0.22 eV, or 46% of r²SCAN+rVV10's value. RPBE, without dispersion, has the opposite sign to r²SCAN+rVV10."}, {"quantity": "reaction energy before anything leaves", "definition": "The energy of the path's end less that of the reactants apart.", "eV": {"r²SCAN+rVV10": -0.31, "CCSD(T) on a cluster": 0.01, "HSE06-D3(BJ)": -0.03, "rev-vdW-DF2": -0.04, "RPBE": 1.08, "ωB97M-V on a cluster": -0.07}, "agreement": "The slab's 3 methods with dispersion agree on the sign, and span 0.28 eV, or 90% of r²SCAN+rVV10's value. RPBE, without dispersion, has the opposite sign to r²SCAN+rVV10.", "zero_point_term_to_add_eV": {"r²SCAN+rVV10": 0.2}}, {"quantity": "desorption energy of what leaves", "definition": "The energy of the products apart less that of the path's end. It includes the surface's relaxation afterwards, and no barrier to it was searched for. In r²SCAN+rVV10 its surface after the step lies 0.75 eV above the lowest product found, so a better way to the gas may need up to that much less.", "eV": {"r²SCAN+rVV10": 0.58, "CCSD(T) on a cluster": 0.5, "HSE06-D3(BJ)": 0.53, "rev-vdW-DF2": 0.53, "RPBE": 0.14, "ωB97M-V on a cluster": 0.53}, "agreement": "The slab's 3 methods with dispersion agree on the sign, and span 0.05 eV, or 9% of r²SCAN+rVV10's value. RPBE, without dispersion, has the same sign as r²SCAN+rVV10.", "zero_point_term_to_add_eV": {"r²SCAN+rVV10": -0.11}}], "rate_constants": {"about": "log₁₀ of rates in s⁻¹ over one saddle at one site, by harmonic transition-state theory. Each takes its method's energies, and r²SCAN+rVV10's quantum vibrations of the atoms that the zero-point terms cover, with those under 50 cm⁻¹ raised to that. The spread is that of the methods with dispersion. It isn't the whole error, since tunnelling, other paths, anharmonic motion and the other atoms' entropy are left out. None is given where a barrier is too low for the theory, or from a molecule that the method binds by under 3kT. They haven't been checked against measurements, and aren't rates of growth or etching.", "tables": [{"of": "From the adsorbed complex over the saddle. The molecule can desorb instead, so this doesn't rank gases by how readily they react. The products lie above this saddle, so the whole step can be far slower.", "rates": [{"celsius": 25, "log10_per_second": {"r²SCAN+rVV10": -9.7, "CCSD(T) on a cluster": -14.7, "HSE06-D3(BJ)": -13.5, "rev-vdW-DF2": -9.8, "RPBE": -17.4, "ωB97M-V on a cluster": -12.8}, "spread_in_decades": 5.0}, {"celsius": 250, "log10_per_second": {"r²SCAN+rVV10": -0.7, "CCSD(T) on a cluster": -3.6, "HSE06-D3(BJ)": -2.9, "rev-vdW-DF2": -0.8, "RPBE": -5.1, "ωB97M-V on a cluster": -2.5}, "spread_in_decades": 2.9}, {"celsius": 600, "log10_per_second": {"r²SCAN+rVV10": 4.0, "CCSD(T) on a cluster": 2.3, "HSE06-D3(BJ)": 2.7, "rev-vdW-DF2": 4.0, "RPBE": 1.4, "ωB97M-V on a cluster": 2.9}, "spread_in_decades": 1.7}]}, {"of": "Backwards from the path's end over the saddle. The molecule can desorb instead, so this doesn't rank gases by how readily they react.", "rates": [{"celsius": 25, "log10_per_second": {"r²SCAN+rVV10": 6.4, "CCSD(T) on a cluster": 3.4, "HSE06-D3(BJ)": 5.6, "rev-vdW-DF2": 9.3, "RPBE": null, "ωB97M-V on a cluster": 4.7}, "spread_in_decades": 5.9}, {"celsius": 250, "log10_per_second": {"r²SCAN+rVV10": 8.6, "CCSD(T) on a cluster": 6.9, "HSE06-D3(BJ)": 8.2, "rev-vdW-DF2": 10.3, "RPBE": null, "ωB97M-V on a cluster": 7.7}, "spread_in_decades": 3.4}, {"celsius": 600, "log10_per_second": {"r²SCAN+rVV10": 9.8, "CCSD(T) on a cluster": 8.7, "HSE06-D3(BJ)": 9.5, "rev-vdW-DF2": 10.8, "RPBE": null, "ωB97M-V on a cluster": 9.2}, "spread_in_decades": 2.1}]}]}, "notes": ["Where two minima follow each other on the path, the saddle between them wasn't located. They can differ in conformation or in bonding.", "Si81–O85 parted between intermediate 1 and the path's end, along a rough scan that rose by 0.01 eV at most and stayed below the highest saddle."], "states": {"about": "All of these are r²SCAN+rVV10's, unless a key names another method. An atom's number is its place in the cell, and a bonded neighbour is any atom within about 1.3 times the sum of the covalent radii, which at a saddle can be a mere contact. Energies count from the surface before the step, with any arriving gas far away. An imaginary wavenumber is from DFT's curvature along a direction that the optimiser's model gave, so its size is roughly a lower limit. Stiff vibrations are the harmonic ones above 1300 cm⁻¹, of the atoms around the reacting bonds alone. A slab's gap and edges are those of the whole thin slab at its k-points, surface states and underside included, so they aren't the material's own. Where a molecule has no bound empty level, its LUMO is a state of its box. The dipole is the whole cell's, and is positive where its positive end is on top. Bader's charges are from VASP's smooth valence density, in basins that critic2 found, and in tests lay up to 0.23 e from those of our DFT code (about 6% of Si's, and 10% of H's). ", "in_order": [{"state": "the surface before the step", "is": "a minimum", "lengths_Å": {"Si81–O85": 1.62}, "bonded_neighbours_Å": {"Si81": "O78 1.61, O117 1.62, O85 1.62, O57 1.62", "O85": "Si61 1.61, Si81 1.62"}, "bader_charges_e": {"Si81": 3.24, "O85": -1.62}, "gap_eV": {"r²SCAN+rVV10": 6.24, "HSE06-D3(BJ)": 6.95}, "band_edges_from_the_vacuum_eV": {"r²SCAN+rVV10": {"highest_filled": -6.72, "lowest_empty": -0.48}, "HSE06-D3(BJ)": {"highest_filled": -7.59, "lowest_empty": -0.64}}, "dipole_e_Å": 0.73, "angles_deg": {"Si81–O85–Si61": 139}}, {"state": "the first arriving gas", "is": "a molecule of HF", "lengths_Å": {"F137–H138": 0.92}, "stiff_vibrations_per_cm": [4055], "bonded_neighbours_Å": {"F137": "H138 0.92", "H138": "F137 0.92"}, "bader_charges_e": {"F137": -0.77, "H138": 0.77}, "homo_lumo_gap_eV": {"r²SCAN+rVV10": 9.72, "HSE06-D3(BJ)": 10.73}}, {"state": "the second arriving gas", "is": "a molecule of H₂O", "lengths_Å": {"O139–H140": 0.96}, "stiff_vibrations_per_cm": [1629, 3778, 3882], "bonded_neighbours_Å": {"O139": "H140 0.96, H141 0.96", "H140": "O139 0.96"}, "bader_charges_e": {"O139": -1.25, "H140": 0.62}, "homo_lumo_gap_eV": {"r²SCAN+rVV10": 7.19, "HSE06-D3(BJ)": 7.95}}, {"state": "the adsorbed complex", "is": "a minimum off the path, the lowest that was found with the gas whole, which may lie at another site", "energy_eV": -1.21, "lengths_Å": {"O139–H138": 1.52, "F137–H138": 0.97, "O139–H140": 0.98, "H140–O117": 1.82, "H141–O118": 1.84}, "stiff_vibrations_per_cm": [1654, 2969, 3502, 3533], "bonded_neighbours_Å": {"O117": "C121 1.44, Si81 1.62", "O118": "C122 1.44, Si82 1.62", "F137": "H138 0.97", "H138": "F137 0.97", "O139": "H141 0.98, H140 0.98", "H140": "O139 0.98", "H141": "O139 0.98"}, "bader_charges_e": {"O117": -1.39, "O118": -1.39, "F137": -0.83, "H138": 0.77, "O139": -1.29, "H140": 0.66, "H141": 0.65, "sum over the atoms from the gas": -0.05}, "gap_eV": {"r²SCAN+rVV10": 6.23, "HSE06-D3(BJ)": 7.32}, "dipole_e_Å": 0.01}, {"state": "the path's start", "is": "a minimum", "energy_eV": -1.01, "lengths_Å": {"Si81–F137": 4.64, "O139–H138": 1.57, "O85–H140": 2.62, "F137–H138": 0.97, "O139–H140": 0.96, "Si81–O85": 1.61}}, {"state": "the saddle", "is": "a saddle", "energy_eV": 0.09, "lengths_Å": {"Si81–F137": 1.85, "O139–H138": 1.06, "O85–H140": 1.4, "F137–H138": 1.43, "O139–H140": 1.08, "Si81–O85": 1.73}, "angles_deg": {"H138–F137–Si81": 99, "O85–Si81–F137": 82, "F137–H138–O139": 151, "H140–O139–H138": 90, "O139–H140–O85": 152, "Si81–O85–H140": 102}, "imaginary_wavenumber_per_cm": 309, "stiff_vibrations_per_cm": [1446, 1582, 1634, 1980, 2533, 3659], "bonded_neighbours_Å": {"Si81": "O78 1.63, O117 1.66, O57 1.69, O85 1.73, F137 1.85", "O85": "Si61 1.63, Si81 1.73", "F137": "Si81 1.85", "H138": "O139 1.06", "O139": "H141 0.97, H138 1.06, H140 1.08", "H140": "O139 1.08"}, "bader_charges_e": {"Si81": 3.25, "O85": -1.58, "F137": -0.83, "H138": 0.7, "O139": -1.31, "H140": 0.68}, "gap_eV": {"r²SCAN+rVV10": 5.9, "HSE06-D3(BJ)": 6.63}, "dipole_e_Å": 0.88}, {"state": "intermediate 1", "is": "a minimum", "energy_eV": -0.16, "lengths_Å": {"Si81–F137": 1.66, "O139–H138": 0.97, "O85–H140": 1.01, "F137–H138": 2.13, "O139–H140": 1.65, "Si81–O85": 2.01}}, {"state": "the path's end", "is": "a minimum", "energy_eV": -0.31, "lengths_Å": {"Si81–F137": 1.6, "O139–H138": 0.97, "O85–H140": 0.98, "F137–H138": 2.02, "O139–H140": 1.87, "Si81–O85": 2.72}, "stiff_vibrations_per_cm": [1653, 3472, 3616, 3782], "bonded_neighbours_Å": {"Si81": "F137 1.60, O57 1.60, O117 1.61, O78 1.62", "O85": "H140 0.98, Si61 1.60", "F137": "Si81 1.60", "H138": "O139 0.97", "O139": "H138 0.97, H141 0.97", "H140": "O85 0.98"}, "bader_charges_e": {"Si81": 3.25, "O85": -1.48, "F137": -0.85, "H138": 0.67, "O139": -1.33, "H140": 0.68}, "gap_eV": {"r²SCAN+rVV10": 6.07, "HSE06-D3(BJ)": 6.77}, "dipole_e_Å": 0.79}, {"state": "the surface after the step", "is": "a minimum", "lengths_Å": {"Si81–F137": 1.6, "O85–H140": 0.96, "Si81–O85": 2.85}, "stiff_vibrations_per_cm": [3843], "bonded_neighbours_Å": {"Si81": "F137 1.60, O57 1.61, O117 1.61, O78 1.62", "O85": "H140 0.96, Si61 1.61", "F137": "Si81 1.60", "H140": "O85 0.96"}, "bader_charges_e": {"Si81": 3.25, "O85": -1.44, "F137": -0.85, "H140": 0.65}, "gap_eV": {"r²SCAN+rVV10": 6.17, "HSE06-D3(BJ)": 6.86}, "band_edges_from_the_vacuum_eV": {"r²SCAN+rVV10": {"highest_filled": -6.63, "lowest_empty": -0.46}, "HSE06-D3(BJ)": {"highest_filled": -7.5, "lowest_empty": -0.64}}, "dipole_e_Å": 0.78}, {"state": "the leaving gas", "is": "a molecule of H₂O", "lengths_Å": {"O139–H138": 0.96}, "stiff_vibrations_per_cm": [1637, 3786, 3890], "bonded_neighbours_Å": {"H138": "O139 0.96", "O139": "H138 0.96, H141 0.96"}, "bader_charges_e": {"H138": 0.62, "O139": -1.25}, "homo_lumo_gap_eV": {"r²SCAN+rVV10": 7.19, "HSE06-D3(BJ)": 7.96}}]}, "structures": {"about": "Positions in Å of the reacting groups and the atoms that hold them, with the vacuum along +z. The minima and saddles are r²SCAN+rVV10's. The slab is periodic in its plane, so two bonded atoms may be printed a cell apart.", "the path's start": "O57 5.35 11.03 11.75; Si61 7.49 13.98 11.79; O78 3.89 13.06 12.41; Si81 5.22 12.25 12.81; O85 6.51 13.22 12.82; O117 5.19 11.74 14.35; F137 5.25 14.63 16.79; H138 5.97 14.08 16.47; O139 7.05 13.12 15.85; H140 7.58 13.58 15.19; H141 6.47 12.53 15.33", "the saddle": "O57 5.44 11.33 11.55; Si61 7.53 13.93 11.77; O78 3.92 13.14 12.44; Si81 5.16 12.22 12.96; O85 6.70 13.02 12.84; O117 4.99 10.83 13.84; F137 5.12 13.11 14.58; H138 6.32 12.59 15.15; O139 7.33 12.29 15.06; H140 7.34 12.61 14.03; H141 7.33 11.31 15.02", "the path's end": "O57 5.47 10.98 11.93; Si61 7.76 13.93 11.69; O78 3.97 13.02 12.43; Si81 4.70 11.74 13.11; O85 7.10 12.98 12.81; O117 3.61 10.72 13.72; F137 5.46 12.18 14.44; H138 7.23 11.62 15.24; O139 8.15 11.52 14.96; H140 7.66 12.47 13.43; H141 8.27 10.55 14.88"}, "run_times": ["search for the lowest product with the learned potential PET-MAD and D3(BJ) (138 atoms): 982 s on 16 vCPUs (AMD EPYC).", "search for the step's paths with the learned potential PET-MAD and D3(BJ) (141 atoms): 3,935 s on 16 vCPUs (AMD EPYC).", "starts for a second search with the learned potential PET-MAD and D3(BJ) (141 atoms): 714 s on 8 vCPUs (Intel Xeon).", "searches for saddles and their ends with a learned potential, and not DFT (141 atoms): 170 s on one shared H100.", "single points on a second search's paths with the learned potential PET-MAD and D3(BJ) (141 atoms): 244 s on 4 vCPUs (Intel Xeon).", "search for adsorbed complexes with the learned potential PET-MAD and D3(BJ), 2 runs (141 atoms): 1,154 to 1,295 s each on 16 vCPUs (AMD EPYC).", "single points of a molecule or a capped cluster in HSE06-D3(BJ), ωB97M-V, r²SCAN+rVV10, in a triple-zeta basis, in PySCF, 8 runs (2 to 17 atoms): 10 to 121 s each on 8 vCPUs (AMD EPYC, Intel Xeon).", "CCSD(T) of a molecule or a capped cluster in a triple-zeta basis, with MP2 in a quadruple-zeta one, in PySCF, 4 runs (2 to 12 atoms): 6 to 113 s each on 8 vCPUs (AMD EPYC, Intel Xeon).", "CCSD(T) of a molecule or a capped cluster in a triple-zeta basis, with MP2 in a quadruple-zeta one, in PySCF, 4 runs (14 to 17 atoms): 210 to 508 s each on 16 vCPUs (AMD EPYC)."]}